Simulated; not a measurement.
{"formula": "Cs2RbCd2Cl7", "space_group": "I4/mmm", "property": "refractive index and optical absorption", "method": {"name": "r²SCAN+rVV10 by independent particles, moved to HSE06's gap, without excitons, local fields, phonons or spin–orbit coupling", "program": "dft", "known_error": "In our tests on 54 crystals with direct gaps over 1.2 eV, it missed the refractive index measured below the gap by 3% on average, while Abbe numbers were about a quarter too high, and absorption near the edge was often only half the measured."}, "notes": ["The onsets share the error of HSE06's gap. In our tests on 31 oxides and halides of Zn, Cd, Ga, In, Ge, Sn or Sb, HSE06's gap was nearly always narrower than the measured one, by 0.55 eV on average.", "The remaining notes are on the crystal's structure and ground state.", "The gap of a halide in r²SCAN+rVV10 is typically 25 to 35% too narrow, by our tests."], "structure": {"cell": {"a": 5.208, "c": 27.023}, "sites": [["Cs", "4e", 0, 0, 0.1805], ["Rb", "2a", 0, 0, 0], ["Cd", "4e", 0, 0, 0.403], ["Cl", "2b", 0, 0, 0.5], ["Cl", "4e", 0, 0, 0.3077], ["Cl", "8g", 0, 0.5, 0.0914]], "relaxed_in": "r²SCAN+rVV10", "starting_structure": "a calculated one from the Alexandria database"}, "values": {"refractive_index_at_long_wavelengths": 1.72, "electronic_permittivity": 2.96, "refractive_index_at_589_nm": 1.75, "birefringence_at_long_wavelengths": 0.005, "birefringence_at_589_nm": 0.006, "abbe_number": 36, "onset_of_direct_absorption_at_1_per_μm_eV": 4.49, "onset_above_band_gap_eV": 0.61, "onset_of_direct_absorption_at_10_per_μm_eV": 5.99, "direct_absorption_at_589_nm_per_μm": 0, "efficiency_of_an_ideal_solar_cell_0.5_μm_thick_by_direct_absorption_percent": 0.0}, "ground_state": {"method": "r²SCAN+rVV10", "program": "dft", "energy_above_hull_meV_per_atom": 10, "magnetic_order": "none"}, "notes_on_the_results": {"notes": ["Every transition is moved up by 0.77 eV, which makes the least direct gap 4.47 eV, as in HSE06. The band gap in HSE06 is 3.88 eV, and without phonons nothing is absorbed between the two.", "The transition across r²SCAN+rVV10's least direct gap, at Γ, is allowed: its Kane energy 2|p|²/m is 1.89 eV, as a mean over polarisations (2.8 across c and 0.00 along c). That is summed over the 2 transitions within about 0.03 eV of the lowest. Another strong transition lies only 0.08 eV higher, and isn't counted.", "The polarisations' onsets lie close together: their spread, from where one reaches 1 per μm to where all do, is 0.07 eV.", "Up to 11 eV, the mean ε₂, smoothed by 0.1 eV, has a peak of 3.4 at 9.8 eV."]}, "run_times": {"this_property": ["HSE06 single point with band energies (12 atoms, 25 k-points, bands at 4 k-points): 28 s on 16 vCPUs (Intel Xeon).", "r²SCAN+rVV10 single point with independent-particle optics (12 atoms, 49 k-points, 123 bands, k·p interpolation between the k-points): 49 s on 4 vCPUs (Intel Xeon).", "r²SCAN+rVV10 single point with independent-particle optics (12 atoms, 49 k-points, 1 k-point for the optics, 31 empty bands): 31 s on 4 vCPUs (Intel Xeon).", "Together these used 13 vCPU-minutes."]}}